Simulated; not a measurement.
{"formula": "AlTa7N8", "space_group": "Fm-3m", "property": "band gap", "method": {"name": "HSE06, without phonons or spin–orbit coupling, but for the values that name the coupling", "program": "dft", "known_error": "In our tests HSE06 closed several narrow gaps, of up to 0.3 eV, and an optical one of 0.75 eV. A zero can also be false where the real crystal has a lower symmetry."}, "notes": ["The calculation keeps the crystal's symmetry, so it could miss a gap that needs orbitals or charges to order, or atoms to pair."], "structure": {"cell": {"a": 8.722}, "sites": [["Al", "4a", 0, 0, 0], ["Ta", "4b", 0.5, 0.5, 0.5], ["Ta", "24d", 0, 0.25, 0.25], ["N", "8c", 0.25, 0.25, 0.25], ["N", "24e", 0.2285, 0, 0]], "relaxed_in": "r²SCAN", "starting_structure": "an ordered model of a disordered alloy, made by putting other elements into a structure from the Materials Project or the Crystallography Open Database and relaxing it with the learned potential PET-OMat"}, "values": {"band_gap_eV": 0.0, "band_gap_with_spin_orbit_eV": 0.0}, "ground_state": {"method": "r²SCAN", "program": "dft", "energy_above_hull_meV_per_atom": 373, "band_gap_eV": 0.0, "band_gap_with_spin_orbit_eV": 0.0, "magnetic_order": "none"}, "notes_on_the_results": {"notes": ["When HSE06 is made self-consistent with spin–orbit coupling, there is still no gap."]}, "run_times": {"this_property": ["HSE06 single point with band energies (16 atoms, 5×5×5 k-mesh, bands at 7 k-points): 1.8 min on 16 vCPUs (AMD EPYC).", "HSE06 single point (16 atoms, 5×5×5 k-mesh): 24 s on 16 vCPUs (AMD EPYC).", "r²SCAN+SOC single point with band energies (16 atoms, 6×6×6 k-mesh, with a search for the band edges over many further k-points): 14 s on 16 vCPUs (AMD EPYC).", "HSE06+SOC single point with band energies (16 atoms, 5×5×5 k-mesh, bands at 4 k-points): 4.3 min on 32 vCPUs (AMD EPYC).", "Together these used 3.0 vCPU-hours."]}}